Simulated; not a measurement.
{"formula": "Mg2AgAl", "space_group": "Pmmm", "property": "orbital make-up of the electronic states", "method": {"name": "r²SCAN, with Löwdin's projections of the states", "program": "our DFT code", "known_error": "In our tests on 61 crystals, our DFT code and VASP agreed within 0.05 eV on a centre and 1 point on a share nine times in ten, but another choice of orbitals often changes a share by 10 to 60% of itself, and typically moves a centre by 0.1 eV, or by 0.3 for an early metal's d and 0.7 for a metal's p."}, "notes": ["Our DFT code projects the states on free atoms' orbitals, made orthogonal by Löwdin's method, and our own script averages over energy, so counts and shares are approximate.", "A shell's centre is the mean energy of the middle 80% of its filled states, over all its element's atoms, and its marks are the means around their 10% and 90% points. Its count includes its share of the bonds, so a formally empty shell has one too.", "Energies are from the Fermi level, and states are counted down to −12 eV, or −17 for Al 3p. A shell may have gaps between its marks, so its centre is a mean and needn't be a level. Weight in a distant band can pull a mark far out, and the centre too.", "Densities of states are of both spins, and are converged to about 5%, except beside narrow peaks and in dips. Those at the Fermi level are averaged over about 0.1 eV, so beside a steep edge they take in its tail."], "caution": "Some of these results are doubtful; see the notes after them.", "structure": {"cell": {"a": 3.175, "b": 3.777, "c": 6.169}, "sites": [["Mg", "2q", 0, 0, 0.244], ["Ag", "1f", 0.5, 0.5, 0], ["Al", "1h", 0.5, 0.5, 0.5]], "relaxed_in": "r²SCAN", "starting_structure": "a calculated one from the Alexandria database"}, "values": {"filled_shells": {"Ag 4d": {"electrons_per_atom": 9.9, "centre_eV": -5.56, "lower_mark_eV": -6.1, "upper_mark_eV": -4.8}, "Al 3p": {"electrons_per_atom": 3.0, "centre_eV": -3.03, "lower_mark_eV": -6.4, "upper_mark_eV": -0.7}}, "states_at_the_fermi_level_per_eV_per_atom": 0.31, "mean_states_per_eV_per_atom_in_ranges_from_the_fermi_level": {"−1.5 to 0 eV": 0.31, "−0.3 to 0 eV": 0.3, "0 to 0.3 eV": 0.33, "0 to 1.5 eV": 0.35}, "shares_at_the_fermi_level_percent": {"Al 3p": 36, "Ag 4d": 3, "the rest": 62}, "states_at_the_fermi_level_per_eV_per_atom_of_its_element": {"Ag 4d": 0.034, "Al 3p": 0.45}}, "ground_state": {"method": "r²SCAN", "program": "our DFT code", "energy_above_hull_meV_per_atom": 67, "magnetic_order": "none"}, "notes_on_the_results": {"notes": ["Within 1.5 eV of the Fermi level the density of states, per eV and atom and averaged over about 0.1 eV, is highest (0.40) at +1.20 eV. Within 1.5 eV of the Fermi level it is lowest (0.28) at −0.35 eV.", "The rest of the states lies in shells that aren't named, such as most elements' outer s, or in no orbital, as between the atoms. At the Fermi level it is so large that the named shells are a poor description. Most metals' empty p shells aren't projected on, so their neighbours' counts and shares take in part of that weight.", "The remaining notes are on the crystal's structure and ground state.", "Another structure of this formula, one from Alexandria in space group Cmcm, lies 51 meV per atom below the crystal."]}, "run_times": {"this_property": ["Our DFT code, r²SCAN single point with density of states (4 atoms, 660 k-points, 3,927-point k-mesh for the density of states): 43 s on 4 vCPUs (Intel Xeon)."]}}